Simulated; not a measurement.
{"formula": "Zr4N3", "space_group": "C2/m", "property": "plasma frequency and Fermi velocity", "method": {"name": "r²SCAN", "program": "The DFT code and BoltzTraP2 26.3.1", "known_error": "In our tests on 28 metals, its plasma frequencies missed the measured ones by 13% in the median and were mostly too high, most of all in the magnets Fe and FeSn, at 1.7 and 2.6 times the measured."}, "notes": ["BoltzTraP2 interpolated the bands from 574 irreducible k-points. The sums over the Fermi surface are at 300 K, without spin–orbit coupling. The plasma frequency is Drude's, unscreened. All electrons are taken to have one mean free path λ, which isn't calculated. Correlations that make electrons heavier are left out."], "caution": "The crystal's structure or ground state is in some doubt; see the notes after the results.", "structure": {"cell": {"a": 12.059, "b": 3.227, "c": 5.628, "beta": 117.57}, "sites": [["Zr", "4i", 0.1278, 0, 0.4529], ["Zr", "4i", 0.3722, 0, 0.0297], ["N", "2a", 0, 0, 0], ["N", "4i", 0.2598, 0, 0.258]], "relaxed_in": "r²SCAN", "starting_structure": "a calculated one from the Alexandria database"}, "values": {"plasma_frequency_eV": 3.58, "rms_fermi_velocity_1e5_m_per_s": 4.4, "resistivity_times_mean_free_path_1e-16_ohm_m2": 17.7, "lowest_plasma_frequency_eV": 3.17, "highest_plasma_frequency_eV": 4.12, "resistivity_times_mean_free_path_along_best_axis_1e-16_ohm_m2": 13.4, "resistivity_times_mean_free_path_along_worst_axis_1e-16_ohm_m2": 22.4}, "ground_state": {"method": "r²SCAN", "program": "dft", "energy_above_hull_meV_per_atom": 45, "magnetic_order": "none"}, "notes_on_the_results": {"notes": ["The plasma frequency is 4.12 eV at 20° from [10−1], 3.39 at 23° from [101] and 3.17 along b, with a root mean square of 3.58. On their own k-mesh, these sums have 0.35 states per eV and atom at the Fermi level.", "The resistivity times λ is 13.4 × 10⁻¹⁶ Ω m² at 17° from [10−1], 19.9 at 26° from [101] and 22.4 along b, with a harmonic mean of 17.7.", "The remaining notes are on the crystal's structure and ground state.", "Another structure of this formula, one from OQMD in space group C2/m too but with its atoms arranged differently, lies 43 meV per atom below the crystal."]}, "run_times": {"this_property": ["r²SCAN single point with band energies, 3 runs (7 atoms, 480 k-points): from 6 s (bands at 218 k-points) to 11 s (bands at 574 k-points) on 16 vCPUs (AMD EPYC), summing to 27 s.", "BoltzTraP2, band interpolation and Boltzmann transport, 2 runs (7 atoms, 3 bands): 4 s (218 irreducible k-points) and 4 s (574 irreducible k-points) on 4 vCPUs (AMD EPYC).", "Together these used 7.7 vCPU-minutes."]}}